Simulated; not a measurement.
{"formula": "PbTiV2O8", "space_group": "Cc", "property": "electric field gradients and quadrupole couplings", "method": {"name": "r²SCAN", "program": "dft", "known_error": "In our tests on 74 crystals, 83 quadrupole couplings of various elements lay typically 10% from the measured ones, and within 25% four times in five, though small ones can be far off."}, "notes": ["The gradients are for atoms at rest. Vzz is the tensor's principal value of largest size. A coupling is the size of eQVzz/h, for the isotope's tabulated quadrupole moment Q (Stone, IAEA, INDC(NDS)-0833, 2021). A site's number counts its element's sites in the structure's order.", "Spin–orbit coupling is left out, which can move the gradients at and beside Pb. In our tests it moved some heavy elements' by next to nothing, and Bi's in Bi₂Se₃ by over half.", "We haven't compared a gradient at Pb with measurement, so the known error doesn't cover it.", "The remaining notes are on the crystal's structure and ground state.", "In our tests on thirteen oxides of pentavalent V, the gap in r²SCAN was from 13% narrower than the measured one to 30% wider, and more often wider."], "caution": "Some of these results are doubtful; see the notes after them.", "values": {"sites": {"Pb": {"Vzz_1e21_V_per_m2": -9.27, "asymmetry": 0.9}, "Ti": {"Vzz_1e21_V_per_m2": -2.3, "asymmetry": 0.58, "isotope": "49Ti", "quadrupole_coupling_size_MHz": 13.8, "highest_NQR_line_MHz": 2.85}, "V1": {"Vzz_1e21_V_per_m2": -0.74, "asymmetry": 0.8, "Vzz_axis": "at 87° to its shortest bond (to O)", "isotope": "51V", "quadrupole_coupling_size_MHz": 0.926, "highest_NQR_line_MHz": 0.185}, "V2": {"Vzz_1e21_V_per_m2": 1.83, "asymmetry": 0.53, "Vzz_axis": "at 55° to its shortest bond (to O)", "isotope": "51V", "quadrupole_coupling_size_MHz": 2.3, "highest_NQR_line_MHz": 0.478}, "O1": {"Vzz_1e21_V_per_m2": 1.56, "asymmetry": 0.53, "isotope": "17O", "quadrupole_coupling_size_MHz": 0.963, "highest_NQR_line_MHz": 0.275}, "O2": {"Vzz_1e21_V_per_m2": 2.66, "asymmetry": 0.67, "isotope": "17O", "quadrupole_coupling_size_MHz": 1.65, "highest_NQR_line_MHz": 0.461}, "O3": {"Vzz_1e21_V_per_m2": 2.71, "asymmetry": 0.68, "isotope": "17O", "quadrupole_coupling_size_MHz": 1.68, "highest_NQR_line_MHz": 0.468}, "O4": {"Vzz_1e21_V_per_m2": 2.52, "asymmetry": 0.47, "isotope": "17O", "quadrupole_coupling_size_MHz": 1.56, "highest_NQR_line_MHz": 0.45}, "O5": {"Vzz_1e21_V_per_m2": 2.73, "asymmetry": 0.5, "isotope": "17O", "quadrupole_coupling_size_MHz": 1.69, "highest_NQR_line_MHz": 0.486}, "O6": {"Vzz_1e21_V_per_m2": 2.73, "asymmetry": 0.17, "isotope": "17O", "quadrupole_coupling_size_MHz": 1.69, "highest_NQR_line_MHz": 0.504}, "O7": {"Vzz_1e21_V_per_m2": 2.46, "asymmetry": 0.62, "isotope": "17O", "quadrupole_coupling_size_MHz": 1.52, "highest_NQR_line_MHz": 0.429}, "O8": {"Vzz_1e21_V_per_m2": 1.15, "asymmetry": 0.48, "isotope": "17O", "quadrupole_coupling_size_MHz": 0.71, "highest_NQR_line_MHz": 0.204}}}, "structure": {"cell": {"a": 16.541, "b": 5.582, "c": 8.684, "beta": 119.44}, "sites": [["Pb", "4a", 0, 0.1725, 0], ["Ti", "4a", 0.247, 0.2508, 0.2207], ["V", "4a", 0.1392, 0.2701, 0.4823], ["V", "4a", 0.3542, 0.2319, 0.9609], ["O", "4a", 0.0345, 0.2275, 0.3094], ["O", "4a", 0.1384, 0.4546, 0.079], ["O", "4a", 0.1613, 0.0272, 0.6266], ["O", "4a", 0.2177, 0.2733, 0.4123], ["O", "4a", 0.2775, 0.227, 0.0387], ["O", "4a", 0.327, 0.4676, 0.8123], ["O", "4a", 0.3538, 0.048, 0.3704], ["O", "4a", 0.4606, 0.2877, 0.1206]], "relaxed_in": "r²SCAN", "starting_structure": "a guess, made by putting other elements into another crystal's structure, and relaxing or resizing it with learned potentials"}, "ground_state": {"method": "r²SCAN", "program": "dft", "energy_above_hull_meV_per_atom": 0, "magnetic_order": "none"}, "notes_on_the_results": {"notes": ["By Löwdin's projections, V1's d orbitals hold 3.25 electrons, and dxy + dx²−y² − (dxz + dyz)/2 − dz² is +0.04, with z along the axis of Vzz; V2's d orbitals hold 3.25 electrons, and dxy + dx²−y² − (dxz + dyz)/2 − dz² is +0.02, with z along the axis of Vzz. These counts move charge from anions to cations, so they compare only between sites with like neighbours, and to about 0.03 electron. A positive imbalance makes Vzz more positive, but uneven p orbitals, which aren't counted, often outweigh it.", "Where the asymmetry is near 1, Vzz's sign and axis say little."]}, "run_times": {"this_property": ["r²SCAN single point with electric field gradients (24 atoms, 120 k-points): 31 s on 16 vCPUs (Intel Xeon).", "r²SCAN single point (24 atoms, 120 k-points): 27 s on 16 vCPUs (Intel Xeon).", "Together these used 15 vCPU-minutes."]}}